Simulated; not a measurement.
{"formula": "TaCo2", "space_group": "P6_3/mmc", "property": "orbital make-up of the electronic states", "method": {"name": "r²SCAN, with Löwdin's projections of the states", "program": "our DFT code", "known_error": "In our tests on 61 crystals, our DFT code and VASP agreed within 0.05 eV on a centre and 1 point on a share nine times in ten, but another choice of orbitals often changes a share by 10 to 60% of itself, and typically moves a centre by 0.1 eV, or by 0.3 for an early metal's d and 0.7 for a metal's p."}, "notes": ["Our DFT code projects the states on free atoms' orbitals, made orthogonal by Löwdin's method, and our own script averages over energy, so counts and shares are approximate.", "A shell's centre is the mean energy of the middle 80% of its filled states, over all its element's atoms, and its marks are the means around their 10% and 90% points. Its count includes its share of the bonds, so a formally empty shell has one too.", "Energies are from the Fermi level, and states are counted down to −12 eV, or −17 for Ta 5d. A shell may have gaps between its marks, so its centre is a mean and needn't be a level. Weight in a distant band can pull a mark far out, and the centre too.", "Densities of states are of both spins, and are converged to about 5%, except beside narrow peaks and in dips. Those at the Fermi level are averaged over about 0.1 eV, so beside a steep edge they take in its tail.", "The rest of the states lies in shells that aren't named, such as most elements' outer s, or in no orbital, as between the atoms. Most metals' empty p shells aren't projected on, so their neighbours' counts and shares take in part of that weight.", "These states are calculated without spin–orbit coupling, which would split Ta 5d.", "The remaining notes are on the crystal's structure and ground state.", "r²SCAN puts the magnetic metals Cr, Fe and Co too low in energy beside many of their compounds, so one that has been made can seem unstable, most of all where that element is among its competing phases.", "r²SCAN can give a metal moments that are too large, or that the real one lacks, and can choose the wrong order."], "caution": "The crystal's structure or ground state is in some doubt; see the notes after the results.", "values": {"filled_shells": {"Ta 5d": {"electrons_per_atom": 4.2, "centre_eV": -2.56, "lower_mark_eV": -5.2, "upper_mark_eV": -0.3}, "Co 3d": {"electrons_per_atom": 7.7, "centre_eV": -2.78, "lower_mark_eV": -4.7, "upper_mark_eV": -0.8}}, "states_at_the_fermi_level_per_eV_per_atom": 1.11, "mean_states_per_eV_per_atom_in_ranges_from_the_fermi_level": {"−1.5 to 0 eV": 0.95, "−0.3 to 0 eV": 1.35, "0 to 0.3 eV": 1.2, "0 to 1.5 eV": 1.07}, "shares_at_the_fermi_level_percent": {"Co 3d": 52, "Ta 5d": 40, "the rest": 7}, "states_at_the_fermi_level_per_eV_per_atom_of_its_element": {"Ta 5d": 1.34, "Co 3d": 0.87}}, "structure": {"cell": {"a": 4.784, "c": 7.765}, "sites": [["Ta", "4f", "1/3", "2/3", 0.0585], ["Co", "2a", 0, 0, 0], ["Co", "6h", 0.8298, 0.6596, 0.25]], "relaxed_in": "r²SCAN", "starting_structure": "a calculated one from the Materials Project"}, "ground_state": {"method": "r²SCAN", "program": "our DFT code", "energy_above_hull_meV_per_atom": 38, "magnetic_order": "ferromagnetic", "kind_of_order_is_decided_in_this_method": false}, "notes_on_the_results": {"notes": ["Within 1.5 eV of the Fermi level the density of states, per eV and atom and averaged over about 0.1 eV, is highest (1.46) at −0.20 eV. Within 1.5 eV of the Fermi level it is lowest (0.53) at −1.05 eV.", "The remaining notes are on the crystal's structure and ground state.", "Another structure of this formula, one built by analogy in space group I4/mmm, lies 16 meV per atom below the crystal.", "The magnetic order is undecided, since the lowest states are too close to rank with confidence."]}, "run_times": {"this_property": ["Our DFT code, r²SCAN single point with density of states (12 atoms, 405 k-points, 2,304-point k-mesh for the density of states, spin-polarised): 26 s on 16 vCPUs (AMD EPYC)."]}}